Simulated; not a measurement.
{"formula": "Li2PaWO6", "space_group": "P-1", "property": "orbital make-up of the electronic states", "method": {"name": "r²SCAN, with Löwdin's projections of the states", "program": "our DFT code", "known_error": "In our tests on 61 crystals, our DFT code and VASP agreed within 0.05 eV on a centre and 1 point on a share nine times in ten, but another choice of orbitals often changes a share by 10 to 60% of itself, and typically moves a centre by 0.1 eV, or by 0.3 for an early metal's d and 0.7 for a metal's p."}, "notes": ["Our DFT code projects the states on free atoms' orbitals, made orthogonal by Löwdin's method, and our own script averages over energy, so counts and shares are approximate.", "A shell's centre is the mean energy of the middle 80% of its filled states, over all its element's atoms, and its marks are the means around their 10% and 90% points. Its count includes its share of the bonds, so a formally empty shell has one too.", "What a shell has below the lowest energy that is counted, as in the 2s bands of N, O and F, is left out, so its count can be short.", "Energies are from the Fermi level, and states are counted down to −12 eV. A shell may have gaps between its marks, so its centre is a mean and needn't be a level. Weight in a distant band can pull a mark far out, and the centre too.", "In reality the 5f states of Pa are much changed by spin–orbit coupling and by correlation, which are left out, so their figures are only a rough guide.", "Densities of states are of both spins, and are converged to about 5%, except beside narrow peaks and in dips. Those at the Fermi level are averaged over about 0.1 eV, so beside a steep edge they take in its tail.", "The rest of the states lies in shells that aren't named, such as most elements' outer s, or in no orbital, as between the atoms. Most metals' empty p shells aren't projected on, so their neighbours' counts and shares take in part of that weight.", "The d shell of Pa is wide enough to take in part of the neighbours' states, so its weight in the filled states and at the Fermi level can be too high.", "These states are calculated without spin–orbit coupling, which would split W 5d.", "The remaining notes are on the crystal's structure and ground state.", "Few compounds of Pa have been made, so a missing competing phase is likelier than usual.", "Without a U, r²SCAN can turn an insulating oxide or halide with moments into a metal.", "The magnetic orders were compared without spin–orbit coupling, which is strong on W, and can change which is lowest.", "r²SCAN can give a metal moments that are too large, or that the real one lacks, and can choose the wrong order."], "structure": {"cell": {"a": 5.155, "b": 5.185, "c": 5.842, "alpha": 64.39, "beta": 63.99, "gamma": 60.32}, "sites": [["Li", "2i", 0.2102, 0.197, 0.3852], ["Pa", "1a", 0, 0, 0], ["W", "1h", 0.5, 0.5, 0.5], ["O", "2i", 0.1232, 0.7597, 0.7217], ["O", "2i", 0.2616, 0.5902, 0.2812], ["O", "2i", 0.3924, 0.1297, 0.7259]], "relaxed_in": "r²SCAN", "starting_structure": "a calculated one from the Alexandria database"}, "values": {"filled_shells": {"Pa 6d": {"electrons_per_atom": 1.6, "centre_eV": -6.37, "lower_mark_eV": -7.9, "upper_mark_eV": -4.2}, "Pa 5f": {"electrons_per_atom": 1.5, "centre_eV": -4.74, "lower_mark_eV": -6.8, "upper_mark_eV": -1.5}, "W 5d": {"electrons_per_atom": 3.3, "centre_eV": -6.21, "lower_mark_eV": -7.9, "upper_mark_eV": -0.3}, "O 2p": {"electrons_per_atom": 4.8, "centre_eV": -5.37, "lower_mark_eV": -7.5, "upper_mark_eV": -3.8}}, "states_at_the_fermi_level_per_eV_per_atom": 0.054, "mean_states_per_eV_per_atom_in_ranges_from_the_fermi_level": {"−1.5 to 0 eV": 0.067, "−0.3 to 0 eV": 0.18, "0 to 0.3 eV": 0.19, "0 to 1.5 eV": 0.79}, "shares_at_the_fermi_level_percent": {"W 5d": 51, "Pa 5f": 29, "O 2p": 15, "Pa 6d": 3, "the rest": 2}, "states_at_the_fermi_level_per_eV_per_atom_of_its_element": {"Pa 6d": 0.018, "Pa 5f": 0.15, "W 5d": 0.27, "O 2p": 0.014}}, "ground_state": {"method": "r²SCAN", "program": "our DFT code", "energy_above_hull_meV_per_atom": 103, "magnetic_order": "ferromagnetic"}, "notes_on_the_results": {"notes": ["Within 1.5 eV of the Fermi level the density of states, per eV and atom and averaged over about 0.1 eV, is highest (1.38) at +0.60 eV. It stays above half of that from +0.38 to +1.48 eV. Unaveraged, it is under 0.002, as in a gap or a very light band, from about −3.32 to −0.58 eV."]}, "run_times": {"this_property": ["Our DFT code, r²SCAN single point with density of states (10 atoms, 448 k-points, 2,925-point k-mesh for the density of states, spin-polarised): 3.5 min on 16 vCPUs (Intel Xeon)."]}}